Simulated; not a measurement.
{"formula": "Sc2O3", "space_group": "Ia-3", "property": "the elastic constants, and the bulk, shear and Young's moduli, in a hybrid", "method": {"name": "small strains in a hybrid, starting from the crystal as relaxed in PBE0", "program": "dft", "run_in": "PBE0", "as_run": ["The DFT code strained the relaxed crystal in PBE0. Its stresses are corrected for a coarse k-mesh by runs of r²SCAN."], "in_general": "The crystal is strained slightly along each independent direction, in the hybrid that relaxed it and its own magnetic order. Each cell's atoms are relaxed on a coarse k-mesh, and r²SCAN's change of stress on a fine one corrects for that, except in a magnetic or correlated insulator, or where a strain nearly closes r²SCAN's gap. The moduli are Hill's means at 0 K. The DFT code relaxes the crystal and each strained cell's atoms, and gives the stresses. Our own scripts combine them and fit the constants."}, "notes": ["The DFT code strained the relaxed crystal in PBE0. Its stresses are corrected for a coarse k-mesh by runs of r²SCAN."], "structure": {"cell": {"a": 9.823}, "sites": [["Sc", "8a", 0, 0, 0], ["Sc", "24d", 0.2858, 0, 0.25], ["O", "48e", 0.0957, 0.1413, 0.6313]], "relaxed_in": "PBE0", "starting_structure": "a measured one from the Crystallography Open Database"}, "values": {"bulk_modulus_in_GPa": 184, "shear_modulus_in_GPa": 89, "Young's_modulus_in_GPa": 231}, "notes_on_the_results": {"notes": ["Elastic constants in GPa (atoms relaxed under strains of about 1%): C₁₁ = 293, C₁₂ = 129, C₄₄ = 94.9.", "A polycrystal, by Hill's mean: bulk modulus 184 GPa, shear modulus 89.4 GPa, Young's modulus 231 GPa, Poisson's ratio 0.29.", "Held at the hybrid's lattice and not its own, and with its atoms relaxed, r²SCAN gives a bulk modulus of 185 GPa and a shear modulus of 87.1 GPa."]}, "run_times": {"this_calculation": ["r²SCAN relaxation in a fixed cell for the elastic constants, 3 runs (40 atoms, 4×4×4 k-mesh, 5 steps): 29 s to 1.9 min each on 16 vCPUs, summing to 3.6 min.", "PBE0 relaxation in a fixed cell for the elastic constants, 2 runs (40 atoms, 2×2×2 k-mesh, 4 steps): 3.3 to 3.4 min each on 16 vCPUs (AMD EPYC).", "r²SCAN single point for the elastic constants, 2 runs (40 atoms, 2×2×2 k-mesh): 8 s each on 4 vCPUs (AMD EPYC).", "r²SCAN single point for the elastic constants, 2 runs (40 atoms, 4×4×4 k-mesh): 10 s each on 16 vCPUs (AMD EPYC).", "Together these used 2.9 vCPU-hours."]}}